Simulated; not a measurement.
{"formula": "Ca4AlSn3", "space_group": "I4/mcm", "property": "Mössbauer parameters", "of": {"nucleus": "119Sn"}, "method": {"name": "r²SCAN", "program": "dft", "known_error": "In our tests its isomer shifts missed 27 measured ones by 0.12 mm/s on average, and its splittings were typically a quarter off, and too large for tin(II)."}, "notes": ["The parameters are for atoms at rest. Velocities are for the γ ray of 23.87 keV. The splitting has the sign of eQVzz, for the excited level's tabulated quadrupole moment Q of −132 mb (Stone, IAEA, INDC(NDS)-0833, 2021). A site's number counts its element's sites in the structure's order.", "The isomer shift is against CaSnO₃ or SnO₂, from the density at the nucleus by a straight line that is fitted to the measured shifts of 27 sites. How well it ranks similar crystals hasn't been tested.", "Spin–orbit coupling is left out, which can move the gradients at and beside Sn. In our tests it moved some heavy elements' by next to nothing, and Bi's in Bi₂Se₃ by over half."], "values": {"sites": {"Sn1": {"isomer_shift_mm_per_s": 1.9, "quadrupole_splitting_mm_per_s": -2.21, "Vzz_1e21_V_per_m2": 26.7, "asymmetry": 0, "Vzz_axis": "along c (towards a neighbouring Sn)"}, "Sn2": {"isomer_shift_mm_per_s": 1.85, "quadrupole_splitting_mm_per_s": 1.68, "Vzz_1e21_V_per_m2": -19.3, "asymmetry": 0.57, "Vzz_axis": "at right angles to c"}}, "mean_isomer_shift_mm_per_s": 1.87}, "structure": {"cell": {"a": 12.138, "c": 6.023}, "sites": [["Ca", "16k", 0.0832, 0.2154, 0], ["Al", "4b", 0, 0.5, 0.25], ["Sn", "4a", 0, 0, 0.25], ["Sn", "8h", 0.1459, 0.6459, 0]], "relaxed_in": "r²SCAN", "starting_structure": "a calculated one from the Alexandria database"}, "ground_state": {"method": "r²SCAN", "program": "dft", "energy_above_hull_meV_per_atom": 26, "magnetic_order": "none"}, "notes_on_the_results": {"notes": ["At Sn1, a coarser mesh of k-points changes the quadrupole splitting by 0.14 mm/s.", "By Löwdin's projections, Sn1's valence shell holds 1.37 s and 3.35 p electrons, of which the p orbital along the axis of Vzz holds 0.83 electrons, and the two across it 1.26 each on average; Sn2's valence shell holds 1.40 s and 3.39 p electrons, of which the p orbital along the axis of Vzz holds 1.31 electrons, and the two across it 1.04 each on average. These counts move charge from anions to cations, so they compare only between sites with like neighbours, and to about 0.03 electron. In our tests such counts followed large changes of a gradient, but not always those of about 10%. In a few test crystals an s electron was worth about +3.6 mm/s of shift, and a p electron −0.4."]}, "run_times": {"this_property": ["r²SCAN single point with electric field gradients (16 atoms, 648 k-points): 19 s on 16 vCPUs (AMD EPYC).", "r²SCAN single point with electric field gradients (16 atoms, 192 k-points): 25 s on 4 vCPUs (AMD EPYC).", "r²SCAN single point (16 atoms, 192 k-points): 38 s on 4 vCPUs (AMD EPYC).", "Together these used 9.3 vCPU-minutes."]}}